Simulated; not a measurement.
{"material": "GaN with B on 4.17% of the cation sites, as a (0001) film at -3% biaxial strain", "series": ["GaN with 2 B on cation sites, in a cell of 48 formula units, as a film: the strain changes", "GaN with n B on cation sites, in a cell of 48 formula units, as a film at -3% strain: the number n changes"], "method": "Plane-wave PAW DFT in our DFT code, with static nuclei, in a neutral periodic cell of 48 formula units, Ga46B2N48. Structures were searched with the learned potential PET-MAD, which also proposed the steps, and relaxed on r²SCAN+rVV10's forces at the k-point (¼, ¼, ¼). Values in r²SCAN, PBEsol and LDA are each relaxed again in that functional, on its own lattice, and HSE06's are single points on the r²SCAN+rVV10 structures. Energies, gaps and charges are taken on four k-points that include Γ, after a search for lower electronic states, which also tries spin in the main method, and in the others if the gap is narrow. A gap is between the last filled and the first empty level there, a defect's included. The smooth cutoff is centred at 570 eV, or 510 eV in HSE06. The film is a bulk cell with no surfaces, whose plane is held at this strain from the same composition's stress-free wurtzite phase (positive is tensile). Its height is free. The cations are in one fixed quasi-random arrangement. Coordinations are Hoppe's effective ones, with their weighted bond lengths. The layered structure is the wurtzite's own cell, relaxed with each column's mean buckling held at zero, so it needn't be a minimum. Two cells' levels are lined up by the mean electrostatic potential at their N atoms. There is no vibrational, surface or interface energy.", "known_errors": ["The checks against measurements give mean differences, for r²SCAN+rVV10 unless another method is named. Our marks were set beforehand. A value's is in brackets, and changes between compositions or stresses have to be within 50% of their size, with 80% going the right way.", "The lattice constant a, against AlScN and GaScN films: 0.8% off on 13 values (mark 1%); the changes are 31% off; 9 of 9 go the right way. This met our marks.", "The ratio c/a, against AlScN, AlBN, GaScN and ZnMgO films: 0.9% off on 20 values (mark 1.5%); the changes are 33% off; 12 of 12 go the right way. This met our marks.", "The HSE06 gap, against AlScN, AlBN, AlYN and ZnMgO films: 12% off on 13 values (mark 10%); the changes are 39% off; 7 of 8 go the right way. This missed our marks.", "The dopant's share past which rock salt is lower than wurtzite, against where it first appears in films: 33% off on 4 values (mark 25%). This missed our marks. It's 49% against 35 to 40% in AlScN, 37% against 58% in ZnMgO, and 19% against 30% in AlCrN.", "Other dopants weren't checked, nor the effects of vacancies or strain.", "VASP's r²SCAN+rVV10 differs by 1% on 7 energies (of 339 meV per formula unit on average).", "In undoped crystals, on 33 energies (of 350 meV per formula unit on average), the differences from the RPA are 3% for r²SCAN+rVV10, 5% for r²SCAN, 9% for PBEsol, 6% for LDA and 4% for HSE06.", "A doped cell's stress-free phases are searched twice, the second time harder. So a lower form may remain.", "Another quasi-random arrangement of the dopants changed 36 energies between phases by 5% on average, and 27 meV per formula unit at most."], "energy_over_the_wurtzite_phase_meV_per_formula_unit": {"layered hexagonal (held flat)": {"r²SCAN+rVV10": 645.8, "r²SCAN": 615.1, "PBEsol": 610.2, "LDA": 651.2, "HSE06": 615.7, "methods_agree_on_the_sign": "yes"}}, "lowest_of_these": {"r²SCAN+rVV10": "wurtzite", "r²SCAN": "wurtzite", "PBEsol": "wurtzite", "LDA": "wurtzite", "HSE06": "wurtzite"}, "changes": {"from": "GaN with B on 4.17% of the cation sites, as a (0001) film at 0% biaxial strain", "the layered hexagonal (held flat) phase's energy over the wurtzite phase's, in meV per formula unit": {"r²SCAN+rVV10": 106.9, "r²SCAN": 89.0, "PBEsol": 93.1, "LDA": 105.3, "HSE06": 83.1, "methods_agree_on_the_sign": "yes"}, "the wurtzite phase's gap, in eV": {"r²SCAN+rVV10": 0.07, "r²SCAN": 0.07, "PBEsol": 0.06, "LDA": 0.05, "HSE06": 0.1, "methods_agree_on_the_sign": "yes"}, "the wurtzite phase's last filled and first empty levels, in eV": {"HSE06": [0.09, 0.19]}}, "phases": {"wurtzite": {"search": "PET-MAD relaxed 17 starts, of which 17 kept this phase, and r²SCAN+rVV10 refined 1.", "r²SCAN+rVV10": {"a_A": 3.056, "c_A": 5.21, "c_over_a": 1.705, "mean_u": 0.3689, "least_and_most_buckling_of_a_column_A": [0.65, 0.81], "volume_per_cation_site_A3": 21.07, "by_element": {"Ga": {"coordination": 4.0, "bond_A": 1.912, "bader_charge_e": 1.68}, "B": {"coordination": 4.0, "bond_A": 1.626, "bader_charge_e": 2.23}, "N": {"coordination": 3.8, "bond_A": 1.887, "bader_charge_e": -1.7}}, "mean_stress_in_the_plane_GPa": -15.5}, "r²SCAN": {"a_A": 3.063, "c_A": 5.218}, "PBEsol": {"a_A": 3.061, "c_A": 5.22}, "LDA": {"a_A": 3.033, "c_A": 5.176}, "gap_eV": {"r²SCAN+rVV10": 2.54, "r²SCAN": 2.54, "PBEsol": 2.05, "LDA": 2.28, "HSE06": 3.47}}, "layered hexagonal (held flat)": {"r²SCAN+rVV10": {"a_A": 3.056, "c_A": 5.913, "c_over_a": 1.935, "mean_u": 0.5, "least_and_most_buckling_of_a_column_A": [0.0, 0.0], "volume_per_cation_site_A3": 23.92, "by_element": {"Ga": {"coordination": 3.2, "bond_A": 1.851, "bader_charge_e": 1.65}, "B": {"coordination": 3.0, "bond_A": 1.468, "bader_charge_e": 2.28}, "N": {"coordination": 2.9, "bond_A": 1.804, "bader_charge_e": -1.68}}, "mean_stress_in_the_plane_GPa": -14.6}, "r²SCAN": {"a_A": 3.063, "c_A": 6.021}, "PBEsol": {"a_A": 3.061, "c_A": 5.956}, "LDA": {"a_A": 3.033, "c_A": 5.868}, "gap_eV": {"r²SCAN+rVV10": 2.08, "r²SCAN": 2.1, "PBEsol": 1.64, "LDA": 1.81, "HSE06": 2.93}, "last_filled_and_first_empty_levels'_shifts_from_the_wurtzite_phase_eV": {"HSE06": [-0.25, -0.79]}}}, "r²SCAN+rVV10_structure_of_the_wurtzite_phase": {"cell_A": [[9.169, 0.0, 0.0], [0.0, 10.587, 0.0], [0.0, 0.0, 10.419]], "fractional_positions": {"Ga": "0.0006 0.9983 0.0004; 0.1685 0.2477 0.0006; 0.9968 0.1661 0.2497; 0.1673 0.4142 0.2509; 0.0042 0.9999 0.5003; 0.1695 0.2420 0.5003; 0.9991 0.1665 0.7515; 0.1669 0.4152 0.7507; 0.0006 0.5001 0.0005; 0.1671 0.7525 0.0001; 0.9960 0.6671 0.2506; 0.1706 0.9189 0.2561; 0.0034 0.5007 0.5009; 0.1719 0.7556 0.5010; 0.9993 0.6681 0.7505; 0.1708 0.9193 0.7426; 0.3345 0.9990 0.9985; 0.4989 0.2497 0.0003; 0.3362 0.1614 0.2552; 0.5020 0.4223 0.2510; 0.4974 0.2440 0.5007; 0.3339 0.1621 0.7431; 0.5016 0.4171 0.7504; 0.3332 0.5000 0.0001; 0.5036 0.7500 0.0051; 0.3383 0.6662 0.2498; 0.5010 0.9134 0.2557; 0.3331 0.4990 0.5016; 0.4989 0.7533 0.4930; 0.3351 0.6673 0.7509; 0.4963 0.9168 0.7418; 0.6651 0.9990 0.9995; 0.8325 0.2517 0.0008; 0.6667 0.1676 0.2505; 0.8303 0.4247 0.2513; 0.6615 0.0007 0.5009; 0.8332 0.2521 0.5008; 0.6670 0.1666 0.7511; 0.8316 0.4191 0.7499; 0.6660 0.5046 0.0063; 0.8293 0.7476 0.0062; 0.8282 0.9110 0.2508; 0.6638 0.5047 0.4931; 0.8295 0.7475 0.4935; 0.6661 0.6673 0.7488; 0.8330 0.9145 0.7503", "B": "0.3342 0.9997 0.4956; 0.6654 0.6679 0.2468", "N": "0.9982 0.9954 0.1868; 0.1690 0.2454 0.1864; 0.9983 0.1663 0.4338; 0.1687 0.4111 0.4356; 0.9988 0.9999 0.6846; 0.1662 0.2486 0.6844; 0.9990 0.1664 0.9364; 0.1668 0.4152 0.9352; 0.0017 0.5001 0.1849; 0.1671 0.7520 0.1864; 0.0043 0.6699 0.4349; 0.1897 0.9288 0.4438; 0.0008 0.5005 0.6856; 0.1675 0.7499 0.6852; 0.9987 0.6683 0.9368; 0.1679 0.9182 0.9291; 0.3372 0.9962 0.1820; 0.4994 0.2531 0.1863; 0.3342 0.1421 0.4432; 0.4977 0.4123 0.4348; 0.3341 0.9996 0.6572; 0.5006 0.2502 0.6847; 0.3342 0.1648 0.9297; 0.5022 0.4176 0.9364; 0.3323 0.4999 0.1840; 0.5225 0.7405 0.1947; 0.3327 0.6651 0.4336; 0.4777 0.9283 0.4429; 0.3335 0.4999 0.6861; 0.5009 0.7489 0.6785; 0.3352 0.6681 0.9369; 0.4991 0.9148 0.9297; 0.6648 0.0000 0.1853; 0.8312 0.2558 0.1853; 0.6675 0.1670 0.4344; 0.8339 0.4200 0.4352; 0.6672 0.0000 0.6850; 0.8332 0.2514 0.6856; 0.6666 0.1664 0.9356; 0.8308 0.4192 0.9360; 0.6654 0.5248 0.1947; 0.8102 0.7377 0.1943; 0.6632 0.6699 0.4083; 0.8324 0.9173 0.4352; 0.6658 0.5019 0.6792; 0.8322 0.7488 0.6796; 0.6659 0.6672 0.9320; 0.8329 0.9140 0.9366"}}, "run_times": ["one phase's search with PET-MAD, and its r²SCAN+rVV10 relaxations in our DFT code (96 atoms): 129 s on 4 vCPUs (AMD EPYC).", "one phase's search with PET-MAD, and its r²SCAN+rVV10 relaxations in our DFT code (96 atoms): 105 s on 8 vCPUs (AMD EPYC).", "one phase's r²SCAN+rVV10 relaxations in our DFT code as a clamped film, with starts and steps from PET-MAD (96 atoms): 87 s on 8 vCPUs (AMD EPYC).", "one route's r²SCAN+rVV10 relaxations and elastic bands in our DFT code, with starts and steps from PET-MAD (96 atoms): 2,341 s on 8 vCPUs (Intel Xeon).", "r²SCAN+rVV10 single points in our DFT code, with a search for lower electronic states and Bader charges (96 atoms): 966 s on 8 vCPUs (Intel Xeon).", "the phases, bands and saddle relaxed again in r²SCAN, in our DFT code, with steps from PET-MAD (96 atoms): 948 s on 8 vCPUs (Intel Xeon).", "r²SCAN single points in our DFT code, with a search for lower electronic states (96 atoms): 110 s on 8 vCPUs (AMD EPYC 9755).", "the phases, bands and saddle relaxed again in PBEsol, in our DFT code, with steps from PET-MAD (96 atoms): 1,495 s on 8 vCPUs (AMD EPYC).", "PBEsol single points in our DFT code, with a search for lower electronic states (96 atoms): 207 s on 8 vCPUs (Intel Xeon).", "the phases, bands and saddle relaxed again in LDA, in our DFT code, with steps from PET-MAD (96 atoms): 820 s on 8 vCPUs (AMD EPYC).", "LDA single points in our DFT code, with a search for lower electronic states (96 atoms): 121 s on 8 vCPUs (Intel Xeon).", "HSE06 single points in our DFT code, with a search for lower electronic states (96 atoms): 29 s on one H100."]}